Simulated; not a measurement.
{"formula": "BaGa2Ge2O8", "space_group": "P2_1/c", "property": "formation and cohesive energy", "units": {"formation energy": "eV per atom", "cohesive energy": "eV per atom"}, "notes": ["The measured volume is a single paper's, mostly at room temperature, and other papers' can differ from it by 1 or 2%.", "These energies are for 0 K, without zero-point motion, and without spin–orbit coupling unless their method names it.", "The starting structure is a measured one from the Crystallography Open Database, with 52 atoms in the primitive cell.", "A method without structure_from relaxed the crystal itself. Its time sums all of its runs on this crystal, with any search of magnetic orders. A method with structure_from starts from that ground state, whose runs its time leaves out, and so does one with relaxed_again_from, which then relaxes the crystal by its own method. Runs on elements and free atoms, which many crystals share, are mostly left out too. Machines differ, so like runs' times can differ severalfold. K-points are counted before symmetry."], "calculated": {"the local density approximation": [{"method": "LDA", "program": "dft", "notes": ["Its PAW files were made for PBE, and in tests two programs' LDA formation energies typically differed by 0.01 eV per atom, and by 0.02 in oxides."], "values": {"formation energy": -2.292}, "volume_above_measured_percent": -3.1, "vCPU_hours": 0.97, "longest_run": "LDA single point with band energies (52 atoms, 16 k-points, bands at 59 k-points): 86 s on 16 vCPUs (Intel Xeon)"}], "GGAs": [{"method": "BLYP", "program": "dft", "values": {"formation energy": -2.059}, "volume_above_measured_percent": 8.1, "vCPU_hours": 1.1, "longest_run": "BLYP single point with band energies (52 atoms, 16 k-points, bands at 20 k-points): 61 s on 16 vCPUs (Intel Xeon)"}, {"method": "PBE", "program": "dft", "values": {"formation energy": -2.008}, "volume_above_measured_percent": 4.8, "vCPU_hours": 1.0, "longest_run": "PBE single point (52 atoms, 54 k-points): 53 s on 16 vCPUs (Intel Xeon)"}, {"method": "PBEsol", "program": "dft", "values": {"formation energy": -2.071}, "volume_above_measured_percent": 0.5, "vCPU_hours": 0.65, "longest_run": "PBEsol single point with band energies (52 atoms, 16 k-points, bands at 59 k-points): 40 s on 16 vCPUs (Intel Xeon)"}, {"method": "revPBE", "program": "dft", "values": {"formation energy": -1.892}, "volume_above_measured_percent": 7.7, "vCPU_hours": 1.0, "longest_run": "revPBE single point with band energies (52 atoms, 16 k-points, bands at 59 k-points): 81 s on 16 vCPUs (Intel Xeon)"}, {"method": "RPBE", "program": "dft", "values": {"formation energy": -1.891}, "volume_above_measured_percent": 8.7, "vCPU_hours": 0.83, "longest_run": "RPBE single point with band energies (52 atoms, 16 k-points, bands at 59 k-points): 91 s on 16 vCPUs (Intel Xeon)"}], "GGAs with dispersion forces": [{"method": "PBE+D3", "program": "dft", "values": {"formation energy": -2.046}, "volume_above_measured_percent": 2.1, "vCPU_hours": 0.73, "longest_run": "PBE+D3 single point with band energies (52 atoms, 16 k-points, bands at 59 k-points): 68 s on 16 vCPUs (Intel Xeon)"}, {"method": "revPBE+D3", "program": "dft", "values": {"formation energy": -1.965}, "volume_above_measured_percent": 1.8, "vCPU_hours": 0.52, "longest_run": "revPBE+D3 single point with band energies (52 atoms, 16 k-points, bands at 59 k-points): 35 s on 16 vCPUs (AMD EPYC)"}], "meta-GGAs": [{"method": "r²SCAN", "program": "dft", "values": {"formation energy": -2.213, "cohesive energy": 5.15}, "volume_above_measured_percent": 1.0, "vCPU_hours": 1.3, "longest_run": "r²SCAN single point with band energies (52 atoms, 16 k-points, bands at 59 k-points): 2.5 min on 16 vCPUs (Intel Xeon)"}, {"method": "r²SCAN+D3", "program": "dft", "values": {"formation energy": -2.233}, "volume_above_measured_percent": -0.3, "vCPU_hours": 0.81, "longest_run": "r²SCAN+D3 single point with band energies (52 atoms, 16 k-points, bands at 59 k-points): 42 s on 16 vCPUs (AMD EPYC)"}, {"method": "r²SCAN+D4", "program": "dft", "values": {"formation energy": -2.242}, "volume_above_measured_percent": -0.2, "vCPU_hours": 0.97, "longest_run": "r²SCAN+D4 single point (52 atoms, 54 k-points): 56 s on 16 vCPUs (Intel Xeon)"}, {"method": "r²SCAN+rVV10", "program": "dft", "values": {"formation energy": -2.246, "cohesive energy": 5.26}, "volume_above_measured_percent": -1.0, "vCPU_hours": 0.82, "longest_run": "r²SCAN+rVV10 single point (52 atoms, 54 k-points): 53 s on 16 vCPUs (Intel Xeon)"}], "hybrid functionals": [{"method": "B3LYP", "program": "dft", "values": {"formation energy": -2.201}, "volume_above_measured_percent": 4.7, "vCPU_hours": 1.8, "longest_run": "B3LYP relaxation (52 atoms, 4 k-points, 6 steps): 69 s on 32 vCPUs (Intel Xeon)"}, {"method": "HSE06", "program": "dft", "values": {"formation energy": -2.118}, "volume_above_measured_percent": 1.8, "vCPU_hours": 2.1, "longest_run": "HSE06 single point with band energies (52 atoms, 8 k-points, bands at 1 k-point): 78 s on 32 vCPUs (Intel Xeon)"}, {"method": "HSE06+D3", "program": "dft", "values": {"formation energy": -2.151}, "volume_above_measured_percent": -1.2, "vCPU_hours": 1.7, "longest_run": "HSE06+D3 relaxation (52 atoms, 4 k-points, 5 steps): 63 s on 32 vCPUs (Intel Xeon)"}, {"method": "HSEsol", "program": "dft", "values": {"formation energy": -2.176}, "volume_above_measured_percent": -1.1, "vCPU_hours": 8.6, "longest_run": "HSEsol relaxation (52 atoms, 4 k-points, 6 steps): 12 min on 32 vCPUs (Intel Xeon)"}, {"method": "PBE0", "program": "dft", "values": {"formation energy": -2.13}, "volume_above_measured_percent": 1.7, "vCPU_hours": 2.1, "longest_run": "r²SCAN single point with band energies (52 atoms, 16 k-points, bands at 59 k-points): 96 s on 16 vCPUs (Intel Xeon)"}, {"method": "r²SCAN0", "program": "dft", "values": {"formation energy": -2.264}, "volume_above_measured_percent": -0.3, "vCPU_hours": 1.7, "longest_run": "r²SCAN single point with band energies (52 atoms, 16 k-points, bands at 59 k-points): 52 s on 16 vCPUs (Intel Xeon)"}, {"method": "r²SCANh", "program": "dft", "values": {"formation energy": -2.234}, "volume_above_measured_percent": 0.5, "vCPU_hours": 1.5, "longest_run": "r²SCAN single point with band energies (52 atoms, 16 k-points, bands at 59 k-points): 75 s on 16 vCPUs (Intel Xeon)"}]}}